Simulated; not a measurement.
{"formula": "Mg3ZnPo4", "space_group": "P-43m", "property": "Bader charges", "method": {"name": "r²SCAN+rVV10, with Bader's analysis of the density", "program": "our DFT code", "known_error": "In our tests on over 100 crystals, our DFT code's and VASP's mean charges of an element differed by 0.01 e in the median, and by about 0.3 e at most, in perchlorates, where our DFT code's match a calculation with all the electrons."}, "notes": ["A Bader charge is not an oxidation state: in a salt it's usually smaller, and in an alloy it also counts how the atoms share the space.", "Our own script averages the atoms' charges, and gives any maximum of the density on a bond between two like atoms of a non-metal or metalloid to those atoms.", "The values leave out spin–orbit coupling.", "The remaining notes are on the crystal's structure and ground state.", "Nearly all the compounds of Po from which the hull is built are copies of like elements' compounds, so a missing competing phase is likelier than usual.", "The ground state's two gaps alone don't show whether spin–orbit coupling has inverted the bands.", "Without spin–orbit coupling, the gap in r²SCAN+rVV10 of a compound of Pb, Bi or Po can be far wider than the real one, as it is in PbTe and Bi₂Te₃.", "With spin–orbit coupling a gap in r²SCAN+rVV10 is usually too narrow, unless the bands are inverted, so it needn't be nearer the real one than the gap without."], "values": {"mean_charges_e": {"Mg": 1.56, "Zn": 0.53, "Po": -1.3}, "mean_basin_volumes_Å3": {"Mg": 8.3, "Zn": 19.0, "Po": 59.1}}, "structure": {"cell": {"a": 6.544}, "sites": [["Mg", "3c", 0, 0.5, 0.5], ["Zn", "1a", 0, 0, 0], ["Po", "4e", 0.2424, 0.2424, 0.2424]], "relaxed_in": "r²SCAN+rVV10", "starting_structure": "a guess, made by putting other elements into another crystal's structure, with its cell estimated from like compounds, by learned potentials and a fit to DFT's volumes"}, "ground_state": {"method": "r²SCAN+rVV10", "program": "our DFT code", "energy_above_hull_meV_per_atom": 14, "magnetic_order": "none"}, "run_times": {"this_property": ["Our DFT code, r²SCAN+rVV10 single point with Bader charges (8 atoms, 128 k-points): 26 s on 4 vCPUs (Intel Xeon)."]}}